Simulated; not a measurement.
{"formula": "La2OSeF2", "space_group": "P6_3/m", "property": "lattice thermal conductivity", "of": {"temperature_K": 600}, "method": {"name": "the phonons' Boltzmann equation with three-phonon, four-phonon and isotope scattering, and wave-like tunnelling between branches, on forces from r²SCAN", "program": "The DFT code, phono3py 4.13 and FourPhonon 1.3, with our own scripts for the force constants", "known_error": "In our test of r²SCAN near 300 K on 7 crystals with such strongly damped phonons, it was typically a factor of 1.4 from the measured value, and mostly too low."}, "notes": ["The crystal is taken as perfectly ordered, and any mixing of its elements on one kind of site, as in a solid solution, would usually lower the conductivity, and greatly if their masses differ widely.", "The conductivity is a mean over directions, for the perfect lattice as it is at 0 K, whether or not that survives to this temperature.", "The force constants were fitted to the forces in 40 randomly displaced supercells, with Born charges found by perturbation theory with r²SCAN.", "The strongest bonds set the cubic forces' share, which says little of a loosely held atom.", "The carriers' medians are weighted by the heat that each mode carries, and that of the free path needn't be the product of the other two. These medians follow whichever modes still carry the heat, so more scattering can raise them.", "The carriers' speed along a direction is only its part that way, and the figures that name no direction are of the mean.", "Branches are counted from the lowest at each wavevector.", "The phonons' mesh has 135 wavevectors, and a listed mode's share of the heat is that of all its equivalent wavevectors together. The modes nearest Γ also stand for the longer waves that the mesh misses, so their shares, and those of the lowest frequencies, depend on the mesh.", "Tunnelling between branches is in the conductivity, and is left out of the shares of the heat and of the medians.", "An element's sites are numbered in the order in which the structure lists them.", "Wavevectors q are in the reciprocal axes of the conventional cell.", "The remaining notes are on the crystal's structure and ground state.", "The gap in r²SCAN is typically 20 to 30% too narrow, by our tests."], "caution": "Some of these results are doubtful; see the notes after them.", "structure": {"cell": {"a": 14.088, "c": 3.992}, "sites": [["La", "6h", 0.0536, 0.2894, 0.25], ["La", "6h", 0.1195, 0.6035, 0.25], ["O", "6h", 0.4286, 0.0156, 0.25], ["Se", "6h", 0.4852, 0.282, 0.25], ["F", "6h", 0.068, 0.752, 0.25], ["F", "6h", 0.2114, 0.1098, 0.25]], "relaxed_in": "r²SCAN", "starting_structure": "a calculated one from the Open Quantum Materials Database"}, "values": {"conductivity_W_per_m_K": 1.6, "conductivity_by_axis_W_per_m_K": {"a": 1.0, "b": 1.0, "c": 2.9}, "isotopically_pure_conductivity_W_per_m_K": 1.6, "conductivity_in_100_nm_grains_W_per_m_K": 1.4, "conductivity_by_axis_within_one_100_nm_grain_W_per_m_K": {"a": 0.87, "b": 0.87, "c": 2.5}, "frequency_below_which_heat_is_carried_in_100_nm_grains_cm-1": {"50%": 59, "90%": 137}, "percent_of_heat_by_the_lowest_three_branches_in_100_nm_grains": 47, "lattice_thermal_diffusivity_mm2_per_s": 0.76, "isochoric_heat_capacity_MJ_per_m3_K": 2.12, "heat_carriers": {"median_free_path_nm": 12, "median_speed_km_per_s": 2.1, "median_lifetime_ps": 5.2, "percent_of_heat_capacity_that_carries_half_the_heat": 1.2}, "heat_carriers_along_the_best_direction": {"median_speed_km_per_s": 1.7, "median_lifetime_ps": 4.1, "percent_of_heat_capacity_that_carries_half_the_heat": 1.7}, "heat_carriers_along_the_worst_direction": {"median_speed_km_per_s": 1.3, "median_lifetime_ps": 11, "percent_of_heat_capacity_that_carries_half_the_heat": 0.18}, "frequency_below_which_heat_is_carried_cm-1": {"50%": 53, "90%": 129}, "percent_of_heat_by_frequency_cm-1": {"0 to 40": 36, "40 to 60": 21, "60 to 80": 14, "80 to 100": 11, "100 to 120": 5, "120 to 140": 5, "140 to 160": 2, "160 to 180": 1, "180 to 200": 0, "over 200": 5}, "percent_of_heat_by_branch": {"1": 20, "2": 20, "3": 14, "4": 8, "5": 4, "6": 5, "7 to 108": 29}, "modes_that_carry_the_most_heat": [{"branch": 2, "at": "q = (1/3, 0, 1/15)", "equivalent_wavevectors": 12, "frequency_cm-1": 29, "speed_km_per_s": 2.6, "lifetime_ps": 14, "percent_of_heat": 7.3}, {"branch": 3, "at": "q = (0, 0, 1/15)", "equivalent_wavevectors": 2, "frequency_cm-1": 30, "speed_km_per_s": 5.2, "lifetime_ps": 25, "percent_of_heat": 6.0}, {"branch": 1, "at": "q = (1/3, 0, 0)", "equivalent_wavevectors": 6, "frequency_cm-1": 21, "speed_km_per_s": 2.1, "lifetime_ps": 27, "percent_of_heat": 5.9}, {"branch": 1, "at": "q = (1/3, 0, 1/15)", "equivalent_wavevectors": 12, "frequency_cm-1": 26, "speed_km_per_s": 2.2, "lifetime_ps": 12, "percent_of_heat": 4.7}, {"branch": 2, "at": "q = (1/3, 0, 2/15)", "equivalent_wavevectors": 12, "frequency_cm-1": 38, "speed_km_per_s": 2.3, "lifetime_ps": 10, "percent_of_heat": 3.0}, {"branch": 6, "at": "q = (1/3, 0, 2/15)", "equivalent_wavevectors": 12, "frequency_cm-1": 67, "speed_km_per_s": 3.4, "lifetime_ps": 4.4, "percent_of_heat": 2.9}, {"branch": 4, "at": "q = (1/3, 0, 1/15)", "equivalent_wavevectors": 12, "frequency_cm-1": 46, "speed_km_per_s": 2.3, "lifetime_ps": 7.1, "percent_of_heat": 2.8}, {"branch": 2, "at": "q = (1/3, 0, 0)", "equivalent_wavevectors": 6, "frequency_cm-1": 24, "speed_km_per_s": 2.6, "lifetime_ps": 8.6, "percent_of_heat": 2.7}], "heat_capacity_weighted_anharmonic_linewidth_percent_of_frequency": 4.5, "cubic_forces_at_classical_thermal_displacements_percent_of_harmonic": 23, "four_phonon_percent_of_heat_carrying_phonons_scattering": 9, "tunnelling_percent_of_conductivity": 27}, "ground_state": {"method": "r²SCAN", "program": "dft", "energy_above_hull_meV_per_atom": 0, "magnetic_order": "none"}, "notes_on_the_results": {"notes": ["The conductivity would be 8% higher without four-phonon scattering, and 1% higher in the relaxation-time approximation.", "Our own correction for the longest sound waves, which phono3py's mesh samples poorly, gives 9% of the conductivity.", "The grains' walls are taken to scatter every phonon. The conductivity in grains includes 0.43 W/(m K) of tunnelling, which was calculated again with the walls' scattering added to the modes' widths. The values by axis within one grain include tunnelling.", "Tunnelling isn't calculated again for the mean values without four-phonon scattering and with one isotope of each element, but is held at 0.43 W/(m K).", "By the fitted force constants, the lowest optical mode at Γ is 52 cm⁻¹, moving the atoms mostly perpendicular to c, with 78% of its kinetic energy on La (40% on La1 and 39% on La2) and 11% on Se; and the lowest mode of the waves that double the cell, at M, is 28 cm⁻¹, moving the atoms mostly perpendicular to c, with 70% of its kinetic energy on La (36% on La2 and 33% on La1) and 18% on Se. Under 40 cm⁻¹ the fit can be off by tens of cm⁻¹, and can hide a weak instability. A mode can be low because its atoms are heavy, so these shares needn't show which atom is held most loosely.", "At 600 K its phonons are strongly damped. Heat then also shifts their frequencies, which is left out, and can change the value by a third or more.", "A separate calculation of its harmonic spectrum, by frozen waves, found no imaginary mode at its own wavevectors."]}, "run_times": {"this_property": ["Drawing of randomly displaced supercells: 3 s on 4 vCPUs (AMD EPYC).", "r²SCAN single point, 44 runs: from 10 s (108 atoms, 1 k-point) to 3.8 min (180 atoms, 4 k-points) on 16 vCPUs, summing to 34 min.", "r²SCAN DFPT permittivity and Born charges with their ground state (36 atoms, 28 k-points, further k-points of its own for the field's response): 1.8 min on 16 vCPUs (Intel Xeon).", "phono3py and FourPhonon, phonon Boltzmann transport with three-phonon scattering and randomly sampled four-phonon processes, after a fit of force constants to given forces (36 atoms, 135 three-phonon q-points): 7.6 min on 16 vCPUs (AMD EPYC).", "Together these used 11 vCPU-hours."]}}